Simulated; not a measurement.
{"formula": "MoRu", "space_group": "Cmmm", "property": "optical response and colour of a metal", "method": {"name": "r²SCAN", "program": "dft", "known_error": "In our tests on 21 metals, its reflectance near 633 nm missed the measured one by 4 percentage points in the median, but by 19 to 28 in copper, TiN and AuAl₂, and in an earlier test by 38 in VN."}, "notes": ["The spectrum is that of independent particles, without local fields or spin–orbit coupling. The free electrons' damping isn't calculated, but taken as 0.1 eV. The transitions between bands are smeared by 0.1 eV, and their lifetimes, which would smooth peaks and dips, are left out.", "A reflectance is a flat surface's at normal incidence, and the colour is that of its mirror reflection in daylight. They and ε are means over polarisations. The film is free-standing and has that mean ε, and the sunlight is AM1.5G. The sphere is far smaller than the wavelength, and a value for a range is a mean over photon energy.", "The lowest plasmon is taken as the first energy at which ε₁ rises through zero with an ε₂ under 2, or under 5 if that zero is sharp. The strongest peak of energy loss can lie far higher. Over 8 eV ε₁ often grazes zero, so the plasmon can be many eV wide, and another zero could have counted. Its energy hasn't been tested against measurement."], "values": {"unscreened_plasma_energy_of_free_electrons_eV": 5.07, "least_unscreened_plasma_energy_over_polarisations_eV": 4.28, "polarisation_of_plasmon_and_onset": "along c", "lowest_plasmon_eV": 10.88, "interband_onset_eV": null, "reflectance_percent": {"450 nm": 65, "550 nm": 63, "633 nm": 65, "650 nm": 65}, "permittivity_at_633_nm": {"ε1": 5.3, "ε2": 47}, "interband_ε2": {"0.5 eV": 24, "0.75 eV": 40, "1 eV": 47, "1.25 eV": 56, "1.5 eV": 52, "2 eV": 45, "3 eV": 35, "5 eV": 14}, "colour_CIELAB": {"L*": 84, "a*": 1, "b*": -1, "C*": 1}, "sunlight_absorbed_by_an_opaque_piece_percent": 35, "daylight_through_a_10_nm_film_percent": 9, "width_of_hyperbolic_range_eV": 0.0, "absorption_of_a_small_sphere_in_water_um2_per_um3": {"400 to 700 nm": 6.2, "700 to 1350 nm": 2.2}, "mean_interband_ε2_from_800_to_2500_nm": 46}, "structure": {"cell": {"a": 6.055, "b": 6.733, "c": 2.869}, "sites": [["Mo", "4g", 0.2062, 0, 0], ["Ru", "4j", 0, 0.2855, 0.5]], "relaxed_in": "r²SCAN", "starting_structure": "a calculated one from the Alexandria database"}, "ground_state": {"method": "r²SCAN", "program": "dft", "energy_above_hull_meV_per_atom": 47, "magnetic_order": "none"}, "notes_on_the_results": {"notes": ["The free electrons' plasma energy is 5.07 eV (5.0 along a, 4.3 along b and 5.8 along c). The plasmon is given for light polarised along c, where the crystal conducts best. That polarisation's ε₁ first rises through zero at 0.70 eV, but with an ε₂ of 28 that is too damped to count as a plasmon. The lowest zero that is sharp, or has little loss, is the plasmon at 10.88 eV.", "Up to 8 eV, the mean ε₂ of the transitions between bands has a local peak of 58 at 1.3 eV. For light polarised along c, the ε₂ of the transitions between bands is already over 1 at 0.3 eV, the lowest energy that is looked at, so no onset is given. A clear window, in which it stays under 1 just above the plasmon, is looked for only where the plasmon lies under 5 eV.", "At 633 nm, by axis, ε is 15 + 36i along a, −3.7 + 51i along b and 4.1 + 52i along c. Depending on the polarisation, it reflects 59% along a, 69% along b and 67% along c, a contrast of 10 points.", "The absorption of a small sphere of it in water has no strong, clear peak between 0.5 and 5 eV, but rises to 27 μm² per μm³ by 5 eV. The sphere's plasmon needs ε₁ near −3.5 and a small ε₂.", "From 2.45 eV to 3.28 eV, ε₁ is negative for one polarisation and positive for another, and that is the widest of several such stretches. But to count as hyperbolic it has to be larger in size than ε₂ in both, and no such range is 0.05 eV wide. Within that stretch it comes nearest at 3.14 eV, where ε is 11 + 45i along a, −1.2 + 30i along b and −7.9 + 33i along c."]}, "run_times": {"this_property": ["r²SCAN single point with independent-particle optics (4 atoms, 980 k-points, 490-point k-mesh for the optics, 71 bands, k·p interpolation between the k-points): 43 s on 4 vCPUs (AMD EPYC)."]}}